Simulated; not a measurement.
{"formula": "NbCoP", "space_group": "Pnma", "property": "plasma frequency and Fermi velocity", "method": {"name": "r²SCAN", "program": "The DFT code and BoltzTraP2 26.3.1", "known_error": "In our tests on 28 metals, its plasma frequencies missed the measured ones by 13% in the median and were mostly too high, most of all in the magnets Fe and FeSn, at 1.7 and 2.6 times the measured."}, "notes": ["BoltzTraP2 interpolated the bands from 594 irreducible k-points. The sums over the Fermi surface are at 300 K, without spin–orbit coupling. The plasma frequency is Drude's, unscreened. All electrons are taken to have one mean free path λ, which isn't calculated. Correlations that make electrons heavier are left out.", "These are the figures of the magnetic order that is given, and can change much with that order.", "The remaining notes are on the crystal's structure and ground state.", "r²SCAN can give a metal moments that are too large, or that the real one lacks, and can choose the wrong order."], "values": {"plasma_frequency_eV": 2.44, "rms_fermi_velocity_1e5_m_per_s": 2.61, "resistivity_times_mean_free_path_1e-16_ohm_m2": 23.3, "lowest_plasma_frequency_eV": 2.34, "highest_plasma_frequency_eV": 2.56, "resistivity_times_mean_free_path_along_best_axis_1e-16_ohm_m2": 20.1, "resistivity_times_mean_free_path_along_worst_axis_1e-16_ohm_m2": 25.8, "spin_polarisation_of_current_percent": 41}, "structure": {"cell": {"a": 6.11, "b": 3.578, "c": 6.951}, "sites": [["Nb", "4c", 0.0218, 0.25, 0.1724], ["Co", "4c", 0.1436, 0.25, 0.5644], ["P", "4c", 0.2803, 0.25, 0.881]], "relaxed_in": "r²SCAN", "starting_structure": "a calculated one from the Materials Project"}, "ground_state": {"method": "r²SCAN", "program": "dft", "energy_above_hull_meV_per_atom": 0, "magnetic_order": "ferromagnetic"}, "notes_on_the_results": {"notes": ["The plasma frequency is 2.56 eV along b, 2.42 along c and 2.34 along a, with a root mean square of 2.44.", "The resistivity times λ is 20.1 × 10⁻¹⁶ Ω m² along b, 24.8 along a and 25.8 along c, with a harmonic mean of 23.3.", "The mean plasma frequency is 2.05 eV for the majority spin and 1.32 eV for the minority spin, which add in squares. In these sums the two spins have 0.26 and 0.17 states per eV and atom, with root-mean-square velocities of 2.82 and 2.25 × 10⁵ m/s. With one relaxation time, the current's spin polarisation is 41%, in favour of the majority spin."]}, "run_times": {"this_property": ["r²SCAN single point with band energies, 5 runs (12 atoms, 588 k-points, spin-polarised): from 47 s (bands at 320 k-points) to 2.1 min (bands at 594 k-points) on 16 vCPUs (AMD EPYC), summing to 6.2 min.", "BoltzTraP2, band interpolation and Boltzmann transport, 3 runs (12 atoms, 13 bands): from 3 s (96 irreducible k-points) to 4 s (594 irreducible k-points) on 4 vCPUs (AMD EPYC), summing to 11 s.", "Together these used 99 vCPU-minutes."]}}